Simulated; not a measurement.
{"formula": "Zr6MoBi2", "space_group": "P-62m", "property": "electric field gradients and quadrupole couplings", "method": {"name": "r²SCAN", "program": "dft", "known_error": "In our tests on 74 crystals, 83 quadrupole couplings of various elements lay typically 10% from the measured ones, and within 25% four times in five, though small ones can be far off."}, "notes": ["The gradients are for atoms at rest. Vzz is the tensor's principal value of largest size. A coupling is the size of eQVzz/h, for the isotope's tabulated quadrupole moment Q (Stone, IAEA, INDC(NDS)-0833, 2021, and for Bi arXiv:2503.19488). A site's number counts its element's sites in the structure's order. The gradients are calculated with harder PAW data than usual, which can change the gradients at elements other than Bi by about a tenth.", "Spin–orbit coupling is left out, which can move the gradients at and beside Bi. In our tests it moved some heavy elements' by next to nothing, and Bi's in Bi₂Se₃ by over half."], "caution": "Some of these results are doubtful; see the notes after them.", "structure": {"cell": {"a": 7.971, "c": 3.738}, "sites": [["Zr", "3f", 0.3962, 0, 0], ["Zr", "3g", 0.7566, 0, 0.5], ["Mo", "1a", 0, 0, 0], ["Bi", "2d", "1/3", "2/3", 0.5]], "relaxed_in": "r²SCAN", "starting_structure": "a calculated one from the Alexandria database"}, "values": {"sites": {"Zr1": {"Vzz_1e21_V_per_m2": 5.45, "asymmetry": 0.81, "isotope": "91Zr", "quadrupole_coupling_size_MHz": 23.2, "highest_NQR_line_MHz": 6.33}, "Zr2": {"Vzz_1e21_V_per_m2": 1.1, "asymmetry": 0.89, "isotope": "91Zr", "quadrupole_coupling_size_MHz": 4.7, "highest_NQR_line_MHz": 1.27}, "Mo": {"Vzz_1e21_V_per_m2": 4.07, "asymmetry": 0.0, "isotope": "95Mo", "quadrupole_coupling_size_MHz": 2.17, "highest_NQR_line_MHz": 0.65}, "Bi": {"Vzz_1e21_V_per_m2": 2.35, "asymmetry": 0.0, "Vzz_axis": "along c", "isotope": "209Bi", "quadrupole_coupling_size_MHz": 24.0, "highest_NQR_line_MHz": 4.0}}}, "ground_state": {"method": "r²SCAN", "program": "dft", "energy_above_hull_meV_per_atom": 14, "magnetic_order": "none"}, "notes_on_the_results": {"notes": ["By Löwdin's projections, Bi's p orbital along the axis of Vzz holds 1.23 electrons, and the two across it 1.26 each on average. These counts move charge from anions to cations, so they compare only between sites with like neighbours, and to about 0.03 electron. In our tests an imbalance of under 0.2 electron followed the gradient poorly.", "At Zr1, Zr2 and Mo, a coarser mesh of k-points may change the gradient by up to a quarter, or by 0.04 × 10²¹ V/m² where it is small.", "Where the asymmetry is near 1, Vzz's sign and axis say little."]}, "run_times": {"this_property": ["r²SCAN single point with electric field gradients (9 atoms, 2,662 k-points, 800 eV cutoff): 68 s on 16 vCPUs (AMD EPYC).", "r²SCAN single point with electric field gradients (9 atoms, 1,088 k-points, 800 eV cutoff): 88 s on 4 vCPUs (AMD EPYC).", "r²SCAN single point (9 atoms, 637 k-points): 34 s on 4 vCPUs (AMD EPYC).", "Together these used 26 vCPU-minutes."]}}